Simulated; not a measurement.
{"film": "organosilicate glass (SiCOH) with one methyl group to each Si", "guest": "Au", "method": "Plane-wave PAW DFT in our DFT code, at Γ, in fixed periodic cells with one added atom of the guest. Many starts were proposed by a learned potential, and r²SCAN found every structure here, with a cutoff of 330 eV, coarse grids and a held total spin. Energies are single points at those structures, with a free spin and the program's search for lower electronic states, in r²SCAN, r²SCAN+rVV10 and PBEsol at 570 eV, and in HSE06 and DD-PBE0 at 510 eV. (The cutoffs are smooth, and the program's warnings quote their upper ends, 10% higher.) Another method may prefer another site, spin or path than r²SCAN's. DD-PBE0 is PBE0 with 1/ε∞ of exact exchange, here 0.47. A full shell with a wide gap was tested for a magnetic state only in r²SCAN. There is no spin–orbit coupling, and no thermal or zero-point term. A cell's highest filled and lowest empty Kohn–Sham levels are given where they lie at the guest, shifted for its images, which can put them outside the gap.", "cells": "The film is modelled by 5 periodic cells, with no surface, which were chosen from 12 for a low energy and a wide gap. Each was built from chosen groups, with no dangling bond, by Wooten, Winer and Weaire's bond switching on our own rough springs, at a chosen 1.3 g/cm³, so its chemistry is assumed, and a deposited film has more defects. The learned potential PET-MAD-S 1.6 then relaxed each, with or without a brief anneal, and kept whichever of 70 or more local disturbances lowered it, and r²SCAN+rVV10 relaxed it to zero stress. This record uses 3 of them.", "check_against_measurements": "We found no measured energy of solution or charge level to check these against. Ten ions' bonds in silica, two silicate glasses and As₂Se₃ were a mean of 3.7% from those in X-ray absorption, and mostly too long, which missed our mark of 3%. The measured ions have compensating charges nearby, which these lack, and six are in a glass of another composition.", "known_errors": "Cells scatter by a median 0.14 eV, and in 10 trials another seed's first search moved the stablest energy by a mean of 0.15 eV (each about 6% of a typical one), and at worst by 0.65 eV. In cells four times as large, 9 energies at charge +1 moved by a mean of 0.02 eV (about 1%), 16 at +2 by 0.10 eV (2%), and 10 at higher charges by 0.25 eV (5%), and at worst by 0.53 eV. About a tenth of charged sites have a potential that is centred away from the guest, and can be further off. VASP's r²SCAN, at the same structures, differed from 21 energies of solution by a mean of 0.04 eV (1.5%). A search twice as hard found a site over 0.1 eV lower for 16 of 81 charges, and ended that much higher for 3. Real films have rarer and deeper sites, and other defects, than a few small cells do, and their density may differ.", "film_alone": {"atoms_in_a_cell": {"Si": 22, "C": 22, "O": 33, "H": 66}, "density_g_per_cm3": 1.5, "r²SCAN_permittivity_at_Γ_as_a_median_of_three_cells": {"static": 3.07, "optical": 2.14}, "gap_at_Γ_eV": {"r²SCAN": 6.06, "r²SCAN+rVV10": 5.91, "PBEsol": 5.47, "HSE06": 6.88, "DD-PBE0": 9.55}}, "definitions": "An energy of solution is that of moving one atom from its own crystal (fcc Au, relaxed in each semilocal method on a dense mesh), or from the vacuum, to the lowest site found in a cell. Any electrons go to or from the middle of that method's gap. A real contact sets another Fermi level, and each eV higher adds the charge × 1 eV, so a negative energy needn't mean that the metal dissolves. A charge is the whole cell's, and needn't be the guest's oxidation state. Its images are corrected by Kumagai and Oba's scheme. Charges from −1 to +2 were tried. A learned potential relaxed over 100 starts in a cell, in its voids and its bonds, and at each charge r²SCAN relaxed the lowest few and some others. The guest replaces no atom, so a slow reaction with the film could end lower. A charge has values only if r²SCAN leaves no loose electron, hole or spin in the film in at least half of the cells, though the film's own bonds may take up or give a pair of electrons. A level under 0 or over the gap lies in a band. Two of the film's atoms count as bonded up to 0.33 Å over their covalent radii's sum, unless both are Si, Ge, B or P and they share two or more N, O or C neighbours. A bond is listed as broken or made only if their distance also changes by over 0.5 Å, and a metal's contacts with metals, Si or Ge aren't listed.", "stablest_charge_at_mid-gap": {"r²SCAN": "0", "r²SCAN+rVV10": "0", "PBEsol": "0", "HSE06": "0", "DD-PBE0": "+1"}, "its_mean_energy_of_solution_eV": {"from_its_crystal": {"r²SCAN": 2.81, "r²SCAN+rVV10": 2.9, "PBEsol": 3.0}, "from_the_free_atom": {"r²SCAN": -0.62, "r²SCAN+rVV10": -0.92, "PBEsol": -0.74, "HSE06": 0.05, "DD-PBE0": 0.26}}, "references'_moments_μB": {"the_free_atom": 1.0}, "mean_charge_levels_over_the_valence_edge_eV": {"r²SCAN": {"+2/+1": -0.66, "+1/0": 2.46, "0/−1": 3.22}, "r²SCAN+rVV10": {"+2/+1": -0.66, "+1/0": 2.48, "0/−1": 3.18}, "PBEsol": {"+2/+1": -0.83, "+1/0": 2.35, "0/−1": 2.77}, "HSE06": {"+2/+1": 0.04, "+1/0": 3.16, "0/−1": 3.83}, "DD-PBE0": {"+2/+1": 1.61, "+1/0": 4.89, "0/−1": 5.38}}, "methods_agree_on": {"the_stablest_charge": false, "the_sign_from_its_crystal": true, "the_sign_from_the_free_atom": false}, "by_charge": {"−1": {"mean_from_its_crystal_eV": {"r²SCAN": 3.0, "r²SCAN+rVV10": 3.13, "PBEsol": 3.03}, "mean_from_the_free_atom_eV": {"r²SCAN": -0.43, "r²SCAN+rVV10": -0.69, "PBEsol": -0.7, "HSE06": 0.45, "DD-PBE0": 0.98}, "r²SCAN_lowest_sites": {"cell 1": {"from_its_crystal_eV": 3.15, "charge_correction_in_that_eV": 0.57, "film's_bonds_changed": {"broken": {"C–H": 1}}, "neighbours_Å": "H 1.61, C 2.13", "guest's_Bader_charge_e": -0.11, "cell's_moment_μB": 0, "highest_filled_level": {"over_the_film's_valence_edge_eV": 3.27, "share_on_the_guest": 0.13}, "atoms_within_3.6_Å_of_the_guest_xyz": "H 0.06 -0.19 1.60; C -0.07 0.18 -2.12; H -1.33 -2.10 0.24; H -0.85 -0.48 -2.52; H -0.28 1.20 -2.43; H 1.01 -2.59 0.72; H -2.68 0.37 -1.27; H -2.65 0.38 1.37; Si 1.58 -0.34 -2.60; H -0.22 3.07 0.44; H 1.92 -0.82 2.61; O 2.64 2.16 0.18; O 1.90 -1.89 -2.15; O 2.77 0.62 -2.01; H -1.93 0.02 2.91; H 1.27 1.62 2.86; C -1.99 -2.94 -0.01"}, "cell 2": {"from_its_crystal_eV": 3.01, "charge_correction_in_that_eV": 0.56, "film's_bonds_changed": {"broken": {"Si–C": 1}}, "neighbours_Å": "C 2.12, Si 2.32", "guest's_Bader_charge_e": -0.38, "cell's_moment_μB": 0, "highest_filled_level": {"over_the_film's_valence_edge_eV": 3.56, "share_on_the_guest": 0.15}, "atoms_within_3.6_Å_of_the_guest_xyz": "C 0.99 1.62 0.95; Si -0.87 -1.97 -0.84; H -2.44 0.57 0.12; H 0.36 2.04 1.74; H 1.92 1.29 1.42; H 2.65 -0.53 0.31; H 1.25 2.42 0.26; H -1.11 1.38 -2.15; H 1.28 -0.52 2.59; H -1.28 2.80 0.01; H 0.03 -1.75 2.66; O -0.70 -3.21 0.27; O -0.03 -2.58 -2.16; C -3.23 1.00 0.73; C 0.60 -1.04 3.26; O -2.47 -2.19 -1.31"}, "cell 3": {"from_its_crystal_eV": 2.85, "charge_correction_in_that_eV": 0.57, "film's_bonds_changed": {"broken": {"Si–C": 1}}, "neighbours_Å": "C 2.12, Si 2.33", "guest's_Bader_charge_e": -0.4, "cell's_moment_μB": 0, "highest_filled_level": {"over_the_film's_valence_edge_eV": 3.5, "share_on_the_guest": 0.16}, "atoms_within_3.6_Å_of_the_guest_xyz": "C -0.62 -2.03 -0.08; Si 0.53 2.26 -0.16; H -1.69 -2.12 0.10; H -0.43 -2.46 -1.07; H -0.11 -2.67 0.65; H -1.35 -0.22 -2.41; H 2.20 -1.72 0.46; H 2.15 -0.85 -1.84; H -2.87 1.00 0.24; H -1.27 -1.65 2.55; O 1.34 2.64 -1.58; O -0.81 3.26 -0.25; H 3.09 -0.49 1.33; O 1.41 3.10 0.98"}}}, "0": {"mean_from_its_crystal_eV": {"r²SCAN": 2.81, "r²SCAN+rVV10": 2.9, "PBEsol": 3.0}, "mean_from_the_free_atom_eV": {"r²SCAN": -0.62, "r²SCAN+rVV10": -0.92, "PBEsol": -0.74, "HSE06": 0.05, "DD-PBE0": 0.38}, "r²SCAN_lowest_sites": {"cell 1": {"from_its_crystal_eV": 2.76, "film's_bonds_changed": {"broken": {"Si–C": 1}}, "neighbours_Å": "C 2.12, Si 2.35", "guest's_Bader_charge_e": -0.46, "cell's_moment_μB": 1.0, "guest's_Hirshfeld_moment_μB": 0.31, "highest_filled_level": {"over_the_film's_valence_edge_eV": 1.92, "share_on_the_guest": 0.3}, "lowest_empty_level": {"over_the_film's_valence_edge_eV": 3.27, "share_on_the_guest": 0.29}, "atoms_within_3.6_Å_of_the_guest_xyz": "C -1.17 1.76 0.00; Si 1.82 -0.99 -1.10; H -1.87 1.61 0.82; H -1.68 1.82 -0.96; H -0.52 2.61 0.16; H 1.98 1.12 1.75; H -2.59 -1.19 0.50; O 3.22 -0.73 -0.29; O 1.64 -2.61 -1.28; C 1.97 -0.15 -2.74; H 1.05 -0.22 -3.31; H 2.18 0.91 -2.57; H -0.67 1.93 2.84; H 1.48 2.80 1.64; C 2.34 2.14 1.65; H -2.07 -2.46 1.60"}, "cell 2": {"from_its_crystal_eV": 2.83, "film's_bonds_changed": {"broken": {"Si–C": 1}}, "neighbours_Å": "C 2.12, Si 2.32", "guest's_Bader_charge_e": -0.45, "cell's_moment_μB": 1.0, "guest's_Hirshfeld_moment_μB": 0.34, "highest_filled_level": {"over_the_film's_valence_edge_eV": 2.24, "share_on_the_guest": 0.33}, "lowest_empty_level": {"over_the_film's_valence_edge_eV": 3.57, "share_on_the_guest": 0.31}, "atoms_within_3.6_Å_of_the_guest_xyz": "C 1.22 1.14 1.30; Si -1.78 -1.39 0.52; H 1.47 2.03 0.72; H 2.08 0.52 1.51; H 0.67 1.37 2.21; H 1.09 -2.71 1.06; H -1.15 -0.51 -2.95; O 1.06 2.37 -1.93; O -1.24 -2.66 1.39; H 2.54 -1.74 1.28; C -2.96 -0.38 1.54; O -2.64 -2.03 -0.72; H -1.32 3.14 -0.31; H -3.29 0.49 0.98; O 3.08 0.77 -1.45; H -2.48 -0.04 2.46"}, "cell 3": {"from_its_crystal_eV": 2.84, "film's_bonds_changed": {"broken": {"Si–C": 1}}, "neighbours_Å": "C 2.12, Si 2.34", "guest's_Bader_charge_e": -0.45, "cell's_moment_μB": 1.0, "guest's_Hirshfeld_moment_μB": 0.34, "highest_filled_level": {"over_the_film's_valence_edge_eV": 1.61, "share_on_the_guest": 0.33}, "lowest_empty_level": {"over_the_film's_valence_edge_eV": 2.99, "share_on_the_guest": 0.31}, "atoms_within_3.6_Å_of_the_guest_xyz": "C -0.71 -1.81 -0.85; Si 0.38 2.21 -0.64; H -0.44 -2.56 -0.11; H -0.20 -1.96 -1.80; H -1.79 -1.72 -0.99; H 2.95 -0.70 0.46; H 2.27 -2.09 -0.39; O 1.08 2.18 -2.10; H -3.14 0.83 -0.30; O -1.02 3.02 -0.74; O 1.32 3.07 0.37; H -1.77 -2.12 1.94; H 2.21 -0.85 -2.45; C 3.02 -1.78 0.34; H -1.39 -0.29 -3.23"}}}, "+1": {"mean_from_its_crystal_eV": {"r²SCAN": 3.38, "r²SCAN+rVV10": 3.37, "PBEsol": 3.37}, "mean_from_the_free_atom_eV": {"r²SCAN": -0.05, "r²SCAN+rVV10": -0.45, "PBEsol": -0.36, "HSE06": 0.33, "DD-PBE0": 0.26}, "r²SCAN_lowest_sites": {"cell 1": {"from_its_crystal_eV": 3.25, "charge_correction_in_that_eV": 0.48, "film's_bonds_changed": {"broken": {"Si–C": 1}}, "neighbours_Å": "C 2.01, O 2.22, Si 2.39", "guest's_Bader_charge_e": -0.01, "cell's_moment_μB": 0, "lowest_empty_level": {"over_the_film's_valence_edge_eV": 2.88, "share_on_the_guest": 0.32}, "atoms_within_3.6_Å_of_the_guest_xyz": "C 0.18 2.00 0.04; O -0.35 -2.19 -0.12; Si 2.25 -0.39 -0.70; H -0.50 2.34 0.83; H -0.15 2.38 -0.93; H 1.19 2.33 0.26; H -2.69 -0.51 1.20; O 2.12 -2.00 -0.74; H -1.10 -0.07 -3.00; Si -1.98 -2.56 0.04; H 0.02 -1.45 -2.91; Si 1.06 -3.09 -0.12; O 3.29 0.09 0.40; C -2.58 -1.56 1.46; H -1.88 -1.63 2.29; C 2.46 0.47 -2.30; H 1.64 0.27 -2.99"}, "cell 2": {"from_its_crystal_eV": 3.47, "charge_correction_in_that_eV": 0.51, "film's_bonds_changed": {"broken": {"Si–C": 1}}, "neighbours_Å": "C 2.01, O 2.24, Si 2.39", "guest's_Bader_charge_e": -0.01, "cell's_moment_μB": 0, "lowest_empty_level": {"over_the_film's_valence_edge_eV": 2.91, "share_on_the_guest": 0.31}, "atoms_within_3.6_Å_of_the_guest_xyz": "C 1.19 1.60 0.27; O -1.27 -1.81 -0.32; Si -1.45 0.90 1.67; H 1.99 1.46 -0.46; H 1.61 1.59 1.28; H 0.66 2.52 0.08; H -0.47 1.15 -2.50; O -2.54 -0.27 1.45; H -2.70 0.99 -1.13; H 2.53 -1.74 -0.68; Si -2.59 -1.75 0.73; H -2.29 -0.21 -2.37; O -2.06 2.33 1.33; C -0.61 0.88 3.30; H -0.08 -0.06 3.47; Si -0.86 -3.18 -1.24"}, "cell 3": {"from_its_crystal_eV": 3.42, "charge_correction_in_that_eV": 0.48, "film's_bonds_changed": "none", "neighbours_Å": "H 1.88, O 2.09", "guest's_Bader_charge_e": 0.45, "cell's_moment_μB": 0, "lowest_empty_level": {"over_the_film's_valence_edge_eV": 3.75, "share_on_the_guest": 0.39}, "atoms_within_3.6_Å_of_the_guest_xyz": "H -0.20 -1.86 0.13; O -0.61 2.00 0.01; C 0.92 -1.96 -0.05; H 1.32 -1.72 -1.04; H 1.57 -1.75 0.79; O 1.47 1.99 -1.63; Si 0.30 2.95 -1.08; H -0.60 0.60 3.05; O -2.32 -1.49 1.56; O -2.87 1.02 1.04; Si -2.21 2.36 0.49; H -2.85 -1.13 -1.35; H 3.38 -0.32 -0.84; H -0.97 0.68 -3.31"}}}, "+2": {"mean_from_its_crystal_eV": {"r²SCAN": 7.07, "r²SCAN+rVV10": 6.99, "PBEsol": 6.94}, "mean_from_the_free_atom_eV": {"r²SCAN": 3.64, "r²SCAN+rVV10": 3.17, "PBEsol": 3.2, "HSE06": 3.73, "DD-PBE0": 3.43}, "r²SCAN_lowest_sites": {"cell 1": {"from_its_crystal_eV": 6.65, "charge_correction_in_that_eV": 1.66, "film's_bonds_changed": {"broken": {"Si–C": 1}, "made": {"Si–O": 1}}, "neighbours_Å": "C 2.02, O 2.26, O 2.37", "guest's_Bader_charge_e": 0.59, "cell's_moment_μB": 1.0, "guest's_Hirshfeld_moment_μB": 0.59, "lowest_empty_level": {"over_the_film's_valence_edge_eV": -0.8, "share_on_the_guest": 0.56}, "atoms_within_3.6_Å_of_the_guest_xyz": "C -0.28 -0.98 -1.74; O 0.26 1.23 1.87; O 0.38 2.31 -0.39; H -0.37 -2.03 -1.47; H -1.19 -0.60 -2.19; H 0.59 -0.80 -2.38; Si 0.07 2.74 1.19; O -0.86 -2.23 1.90; H 2.91 -0.19 1.45; O -2.86 -0.55 1.64; Si 1.29 0.67 3.06; Si -2.42 -2.08 1.54"}, "cell 2": {"from_its_crystal_eV": 7.04, "charge_correction_in_that_eV": 1.51, "film's_bonds_changed": {"broken": {"Si–C": 1}, "made": {"Si–O": 1}}, "neighbours_Å": "C 2.03, O 2.33", "guest's_Bader_charge_e": 0.54, "cell's_moment_μB": 1.0, "guest's_Hirshfeld_moment_μB": 0.52, "lowest_empty_level": {"over_the_film's_valence_edge_eV": -0.79, "share_on_the_guest": 0.49}, "atoms_within_3.6_Å_of_the_guest_xyz": "C -0.72 1.04 1.58; O 1.07 -1.02 -1.80; H -1.77 -1.64 0.66; H -0.32 2.05 1.46; H -1.81 1.03 1.52; H -0.37 0.58 2.50; O -0.82 0.57 -2.46; O 2.67 0.62 -0.62; H -2.50 -1.10 -0.90; C -2.17 -1.96 -0.32; Si 2.61 -0.93 -1.11; H -1.41 -2.51 -0.88; H 2.16 -1.87 1.16; Si 0.44 -0.21 -3.13; H 0.22 -3.04 1.53; H -2.10 2.68 -0.47; H 2.33 1.21 2.33; H 0.85 -1.32 3.15; C 2.85 -2.05 0.33"}, "cell 3": {"from_its_crystal_eV": 7.51, "charge_correction_in_that_eV": 1.72, "film's_bonds_changed": {"broken": {"Si–C": 1}, "made": {"Si–O": 1}}, "neighbours_Å": "C 2.04, H 2.18, O 2.39", "guest's_Bader_charge_e": 0.54, "cell's_moment_μB": 1.0, "guest's_Hirshfeld_moment_μB": 0.53, "highest_filled_level": {"over_the_film's_valence_edge_eV": -1.49, "share_on_the_guest": 0.44}, "lowest_empty_level": {"over_the_film's_valence_edge_eV": -0.44, "share_on_the_guest": 0.5}, "atoms_within_3.6_Å_of_the_guest_xyz": "C -1.64 -0.83 0.89; H 1.59 1.01 -1.09; H 2.09 0.89 0.69; O -1.31 1.03 -1.71; H -1.61 -0.49 1.92; H -1.53 -1.91 0.79; H -2.51 -0.44 0.36; C 2.42 0.95 -0.36; O 1.61 -1.64 1.53; O -0.20 2.92 -0.37; H 3.03 0.09 -0.59; Si -1.55 2.62 -1.23; H -1.56 -2.07 -2.11; H 0.44 -2.79 -2.08; Si 1.39 -1.20 3.06"}}}}, "doubts": ["Some of these results are doubtful; see the notes after them."], "notes_on_the_results": {"doubts": ["At charge +1, the cells' sites rank quite differently in DD-PBE0 than in r²SCAN, so the mean there is probably too high, and its levels unsure."]}, "run_times": ["the guest's starting places, by geometry alone, 3 runs: 14 to 17 s each on 4 vCPUs (AMD EPYC 9755).", "relaxations with a learned potential, and not DFT, 24 runs (144 atoms): 5 to 39 s each on one shared H100.", "relaxations at each charge, in r²SCAN at the searches' cutoff, in our DFT code, 3 runs (144 atoms): 82 to 123 s each on one H100.", "single points in r²SCAN, then r²SCAN+rVV10, then PBEsol, with the search for lower states, in our DFT code, 15 runs (143 to 144 atoms): 48 to 307 s each on 8 vCPUs (AMD EPYC, AMD EPYC 9755, Intel Xeon).", "single points in HSE06, then DD-PBE0, with the search for lower states, in our DFT code, 3 runs (143 atoms): 13 to 17 s each on one H200.", "relaxations at each charge, in r²SCAN at the searches' cutoff, in our DFT code, 3 runs (144 atoms): 325 to 423 s each on 4 vCPUs (AMD EPYC 9755).", "single points in HSE06, then DD-PBE0, with the search for lower states, in our DFT code, 12 runs (144 atoms): 15 to 37 s each on one H100.", "relaxations of the film with the guest taken out, in r²SCAN at the searches' cutoff, in our DFT code, 3 runs (143 atoms): 380 to 640 s each on 4 vCPUs (AMD EPYC 9755).", "the free atom in r²SCAN, in our DFT code (1 atoms): 26 s on 8 vCPUs (AMD EPYC).", "the free atom in r²SCAN+rVV10, in our DFT code (1 atoms): 33 s on 8 vCPUs (AMD EPYC).", "the free atom in PBEsol, in our DFT code (1 atoms): 16 s on 8 vCPUs (AMD EPYC).", "the free atom in HSE06, in our DFT code (1 atoms): 22 s on 8 vCPUs (AMD EPYC).", "the free atom in DD-PBE0, in our DFT code (1 atoms): 53 s on 8 vCPUs (AMD EPYC 9755).", "the guest's own crystal, relaxed in r²SCAN, in our DFT code (1 atoms): 10 s on 8 vCPUs (AMD EPYC).", "the guest's own crystal, relaxed in r²SCAN+rVV10, in our DFT code (1 atoms): 11 s on 8 vCPUs (AMD EPYC).", "the guest's own crystal, relaxed in PBEsol, in our DFT code (1 atoms): 8 s on 8 vCPUs (AMD EPYC)."]}